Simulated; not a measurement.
{"formula": "ThGa2", "space_group": "I4_1/amd", "property": "Bader charges", "method": {"name": "r²SCAN, with Bader's analysis of the density", "program": "our DFT code", "known_error": "In our tests on over 100 crystals, our DFT code's and VASP's mean charges of an element differed by 0.01 e in the median, and by about 0.3 e at most, in perchlorates, where our DFT code's match a calculation with all the electrons."}, "notes": ["A Bader charge is not an oxidation state: in a salt it's usually smaller, and in an alloy it also counts how the atoms share the space.", "Our own script averages the atoms' charges, and gives any maximum of the density on a bond between two like atoms of a non-metal or metalloid to those atoms.", "Electrons between the atoms, as in an electride, count as an atom's unless the density has a maximum there.", "The values leave out spin–orbit coupling."], "values": {"mean_charges_e": {"Th": 1.58, "Ga": -0.79}, "mean_basin_volumes_Å3": {"Th": 24.9, "Ga": 20.8}}, "structure": {"origin_choice": 2, "cell": {"a": 4.263, "c": 14.639}, "sites": [["Th", "4a", 0, 0.75, 0.125], ["Ga", "8e", 0, 0.25, 0.2917]], "relaxed_in": "r²SCAN", "starting_structure": "a measured one from the Crystallography Open Database"}, "ground_state": {"method": "r²SCAN", "program": "our DFT code", "energy_above_hull_meV_per_atom": 0, "magnetic_order": "none"}, "run_times": {"this_property": ["Our DFT code, r²SCAN single point with Bader charges (6 atoms, 800 k-points): 14 s on 4 vCPUs (AMD EPYC)."]}}